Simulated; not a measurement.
{"formula": "AgMoO2(AsO4)", "space_group": "P2_12_12_1", "property": "effective masses", "method": {"name": "r²SCAN without spin–orbit coupling or phonons, as the bare bands' conductivity masses, averaged over each edge's carriers at 300 K", "program": "The DFT code and BoltzTraP2 26.3.1", "known_error": "We have no test on bands as narrow as its holes', whose masses depend strongly on the functional, and whose real carriers often hop as small polarons, while in our tests the electrons' masses of 12 semiconductors were 8% off HSE06's."}, "notes": ["A carrier's mass is the harmonic mean over directions.", "The distance to the next band is the least at one k-point, among the states within 0.1 eV of the edge.", "Coordinates of k are in the reciprocal axes of the conventional cell.", "The remaining notes are on the crystal's structure and ground state.", "r²SCAN puts Cu's and Ag's filled d levels too high, so such a compound's gap is typically 0.8 to 1.5 eV too narrow, and can close."], "caution": "Some of these results are doubtful; see the notes after them.", "structure": {"cell": {"a": 6.547, "b": 7.496, "c": 10.044}, "sites": [["Ag", "4a", 0.0154, 0.1457, 0.0059], ["Mo", "4a", 0.2376, 0.7036, 0.8191], ["As", "4a", 0.2444, 0.7084, 0.1606], ["O", "4a", 0.0374, 0.8436, 0.1665], ["O", "4a", 0.0541, 0.1483, 0.6681], ["O", "4a", 0.2294, 0.9114, 0.8887], ["O", "4a", 0.2484, 0.4106, 0.5199], ["O", "4a", 0.2487, 0.5826, 0.2985], ["O", "4a", 0.2405, 0.7483, 0.6491]], "relaxed_in": "r²SCAN", "starting_structure": "a calculated one from the Alexandria database"}, "values": {"electron_mass_mₑ": 2.1, "electron_masses_by_direction_mₑ": {"along a": 1.2, "along c": 2.7, "along b": 4.1}, "electron_density_of_states_mass_mₑ": 3.5, "effective_density_of_conduction_states_at_300_K_per_cm3": 1.6e+20, "conduction_bottom_at": "zone-boundary point k = (0.5, 0.5, 0)", "distance_to_the_next_conduction_band_eV": 0.0, "hole_mass_mₑ": 15, "hole_masses_by_direction_mₑ": {"along c": 10, "along a": 16, "along b": 23}, "hole_density_of_states_mass_mₑ": 18, "effective_density_of_valence_states_at_300_K_per_cm3": 1.9e+21, "valence_top_at": "near k = (0.4, 0.25, 0)", "distance_to_the_next_valence_band_eV": 0.0}, "ground_state": {"method": "r²SCAN", "program": "dft", "energy_above_hull_meV_per_atom": 0, "magnetic_order": "none"}, "notes_on_the_results": {"notes": ["Two bands meet at the conduction bottom, to within 5 meV.", "HSE06 puts the valence top at zone-boundary point k = (0, 0, 0.5), so the holes' masses may differ from these."]}, "run_times": {"this_property": ["r²SCAN single point with band energies, 6 runs (36 atoms, 24 k-points): from 19 s (bands at 30 k-points) to 3.2 min (bands at 320 k-points) on 16 vCPUs (AMD EPYC), summing to 11 min.", "r²SCAN single point with band energies (36 atoms, 24 k-points, bands at 2 k-points): 31 s on 4 vCPUs (AMD EPYC).", "BoltzTraP2, band interpolation and Boltzmann transport (36 atoms, 12 bands, 458 irreducible k-points): 10 s on 4 vCPUs (Intel Xeon).", "Together these used 3.0 vCPU-hours."]}}